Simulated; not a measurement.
{"formula": "MgAlO(PO4)", "space_group": "P2_1/c", "property": "large polarons", "method": {"name": "r²SCAN, by Fröhlich's model and Feynman's solution of it, from the band masses, the Born charges and the vibrations at Γ", "program": "dft", "known_error": "In our tests on six simple semiconductors and halides, the electrons' coupling lay within 20% of the value that follows from measurements in five (listed by Devreese, arXiv:cond-mat/0004497) and was half of it in CuCl (whose measured phonon we took from memory), and holes, edges of d or f bands and compounds of Pb, Bi or Po weren't tested."}, "notes": ["Masses are in electron masses, at the polar phonons' energy from each band edge, and α is the Fröhlich coupling. The model leaves out short-range forces, which can trap a carrier whatever its α.", "Here k is in the reciprocal vectors of the cell that is given.", "The remaining notes are on the crystal's structure and ground state.", "The gap in r²SCAN is typically 20 to 30% too narrow, by our tests."], "values": {"electron_frohlich_coupling": 2.1, "electron_polaron_binding_meV": 177, "electron_polaron_mass_m_e": 0.75, "hole_frohlich_coupling": null, "hole_polaron_binding_meV": null, "hole_polaron_mass_m_e": null, "mean_longitudinal_polar_phonon_meV": 82}, "structure": {"cell": {"a": 7.125, "b": 10.326, "c": 5.262, "beta": 90.31}, "sites": [["Mg", "4e", 0.0204, 0.1426, 0.0928], ["Al", "4e", 0.3597, 0.1705, 0.6758], ["P", "4e", 0.2208, 0.5936, 0.913], ["O", "4e", 0.0896, 0.685, 0.0598], ["O", "4e", 0.1164, 0.5397, 0.6797], ["O", "4e", 0.2712, 0.2099, 0.9727], ["O", "4e", 0.2781, 0.0166, 0.5916], ["O", "4e", 0.3957, 0.6672, 0.828]], "relaxed_in": "r²SCAN", "starting_structure": "a calculated one from the Materials Project"}, "ground_state": {"method": "r²SCAN", "program": "dft", "energy_above_hull_meV_per_atom": 2, "magnetic_order": "none"}, "notes_on_the_results": {"notes": ["ε∞ is 2.44 and ε₀ is 5.39, and 1/ε∞ − 1/ε₀, as a mean over directions, is 0.224. The longitudinal polar modes that screen most lie between 43 and 153 meV. One mean stands for them only roughly.", "Electrons, at Γ: the conductivity mass is 0.50, and α uses ⟨√m⟩² = 0.49. Summed over the polar modes, α is 2.10, and with a mean phonon of 82 meV the length √(ħ/2mω) is 9.7 Å. The polaron is bound by 177 meV, and its mass is 0.75.", "Holes, at a point near k = (0.5, 0.28, 0): the conductivity mass is 6.4, and α uses ⟨√m⟩² = 6.1. Summed over the polar modes, α is 7.44, and with a mean phonon of 82 meV the length √(ħ/2mω) is 2.7 Å. The polaron is bound by 722 meV, and its mass is 150. By direction and band, the masses run from about 3.4 to 17 or more, so one mass stands for them only roughly. The polaron's binding and mass are unsure, since so strongly coupled a carrier may well trap itself and hop, which a large polaron's model doesn't describe. None of these numbers for the holes counts as a value, since in some directions their band turns back short of the energy at which its mass is fitted, so that the fitted masses jump from one direction to the next.", "Each band within 0.12 eV of an edge is calculated out to 0.4 Å⁻¹ from it, and interpolated smoothly between the calculated directions. The conductivity mass is from the carriers' mean squared speed in those bands, by Boltzmann's weights. Their kT is set to two fifths of the phonons' energy, so that a parabolic band's current would be carried at that energy.", "For the coupling and the range of masses, a band is taken as a parabola in each direction, which understates α and the polaron's mass where it flattens further out. Where it doesn't reach the phonons' energy, the parabola is fitted where it comes nearest to that, and is rough. In the coupling, a split-off band counts by its Boltzmann factor at 300 K, or is left out if it's over 0.04 eV away and flat in some direction. A polaron's mass is the conductivity mass times the factor that Feynman's whole solution gives for the ellipsoid that best fits its band."]}, "run_times": {"this_property": ["r²SCAN DFPT Γ-point phonons, permittivity and Born charges with their ground state (32 atoms, 36 k-points, further k-points of its own for the field's response): 90 s on 16 vCPUs (AMD EPYC).", "r²SCAN single point with band energies, 2 runs (32 atoms, 36 k-points): 21 s (bands at 197 k-points) and 22 s (bands at 105 k-points) on 16 vCPUs (AMD EPYC).", "r²SCAN single point with band energies (32 atoms, 36 k-points, bands at 1 k-point): 17 s on 4 vCPUs (AMD EPYC).", "Together these used 37 vCPU-minutes."]}}